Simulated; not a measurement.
{"formula": "Sr3LaCo2O8", "space_group": "Cm", "property": "dielectric response", "method": {"name": "r²SCAN+U (U = 2.3 eV on Co) finite displacements for the vibrations and the Born charges, by forces and Berry phases, and PBEsol+U (U = 3.32 eV on Co) perturbation theory for the electronic permittivity, at 0 K, in its magnetic order", "program": "dft", "known_error": "In our tests on magnetic insulators, nearly all with a U, PBEsol's electronic permittivity on its own structures was typically 17% above the measured one (17 crystals, whose mean errors ran from 5 to 40%), and in CrN, where it stood in as it does here, both permittivities were about 35% above those of one measured film."}, "notes": ["The indices and the reflectance, at normal incidence, hold well below the gap and above the vibrations, and the polarisability is by Clausius and Mossotti's relation. A single permittivity is a mean over directions, and the single index and the reflectance follow from the mean electronic permittivity. The principal indices are listed lowest first, and the birefringence is their spread.", "Tensors have x along a and y in the plane of a and b, and a Born tensor is that of the atom at its site's listed position, with a row for each direction of the field. An element's sites are numbered in the structure's order.", "The listed frequencies are harmonic, at Γ and transverse, with each degenerate set given once, and a negative one is imaginary. Stability away from Γ wasn't calculated.", "The remaining notes are on the crystal's structure and ground state.", "The crystal's structure is within 0.1 Å of space group Amm2.", "In our tests on oxides, the gap in r²SCAN with a U missed measured ones by 0.5 eV on average, and was about as often too wide as too narrow.", "r²SCAN+U can choose the wrong magnetic order, or give one to a crystal that really has none.", "With a U, an order of the d orbitals can distort a crystal far more than it really does."], "caution": "Some of these results are doubtful; see the notes after them.", "values": {"static_permittivity": null, "electronic_permittivity": 10.3, "ionic_permittivity": null, "refractive_index": 3.22, "principal_refractive_indices": [2.654, 3.424, 3.5], "birefringence": 0.846, "reflectance_below_the_gap": 0.276, "electronic_polarisability_Å3_per_formula_unit": 32.8, "static_permittivity_tensor": null, "electronic_permittivity_tensor": [[7.04, 0, 0.11], [0, 11.7, 0], [0.11, 0, 12.2]], "born_charges_e": [{"site": "Sr1", "mean": 2.41, "tensor": [[2.69, 0, -0.02], [0, 2.1, 0], [0.02, 0, 2.44]]}, {"site": "Sr2", "mean": 2.55, "tensor": [[2.71, 0, 0.01], [0, 2.6, 0], [-0.01, 0, 2.34]]}, {"site": "Sr3", "mean": 2.54, "tensor": [[2.72, 0, 0.01], [0, 2.6, 0], [0.02, 0, 2.31]]}, {"site": "La", "mean": 4.05, "tensor": [[4.52, 0, -0.03], [0, 3.51, 0], [0.01, 0, 4.13]]}, {"site": "Co1", "mean": 5.11, "tensor": [[3.18, 0, 0.17], [0, 5.82, 0], [0.05, 0, 6.33]]}, {"site": "Co2", "mean": 3.73, "tensor": [[2.57, 0, 0.04], [0, 3.93, 0], [0.24, 0, 4.68]]}, {"site": "O1", "mean": -2.03, "tensor": [[-3.18, 0, 0.02], [0, -1.39, 0], [-0.02, 0, -1.53]]}, {"site": "O2", "mean": -2.76, "tensor": [[-3.01, 0, -0.03], [0, -3.06, 0], [-0.06, 0, -2.19]]}, {"site": "O3", "mean": -2.8, "tensor": [[-4.15, 0, -0.01], [0, -2.21, 0], [-0.08, 0, -2.04]]}, {"site": "O4", "mean": -2.25, "tensor": [[-3.04, 0, 0.02], [0, -1.45, 0], [-0.05, 0, -2.27]]}, {"site": "O5", "mean": -2.62, "tensor": [[-1.25, 0.12, -0.12], [0.07, -3.06, -1.39], [-0.2, -1.61, -3.55]]}, {"site": "O6", "mean": -2.66, "tensor": [[-1.27, 0.19, 0.03], [0.08, -3.16, 1.48], [0.14, 1.65, -3.54]]}], "infrared_active_frequencies_cm-1": [-741, 90, 112, 130, 131, 138, 143, 153, 166, 169, 171, 178, 182, 211, 212, 220, 232, 243, 260, 270, 276, 286, 295, 323, 337, 342, 349, 374, 387, 398, 415, 426, 426, 458, 478, 485, 570, 599, 604], "permittivity_that_each_adds": null, "other_optical_frequencies_cm-1": [], "highest_polar_longitudinal_frequency_cm-1": 650}, "structure": {"cell": {"a": 12.52, "b": 5.41, "c": 5.368, "beta": 90.03}, "sites": [["Sr", "2a", 0, 0, 0], ["Sr", "2a", 0.2135, 0, 0.4996], ["Sr", "2a", 0.4974, 0, 0.4985], ["La", "2a", 0.7159, 0, 0.9978], ["Co", "2a", 0.3586, 0, 0.9995], ["Co", "2a", 0.8585, 0, 0.4996], ["O", "2a", 0.0116, 0, 0.4974], ["O", "2a", 0.1946, 0, 0.9984], ["O", "2a", 0.5277, 0, 0], ["O", "2a", 0.6997, 0, 0.5016], ["O", "4b", 0.3541, 0.256, 0.2484], ["O", "4b", 0.3556, 0.2558, 0.7499]], "relaxed_in": "r²SCAN+U (U = 2.3 eV on Co)", "starting_structure": "a calculated one from the Materials Project"}, "ground_state": {"method": "r²SCAN+U", "program": "dft", "energy_above_hull_meV_per_atom": 0, "magnetic_order": "antiferromagnetic", "kind_of_order_is_decided_in_this_method": false}, "notes_on_the_results": {"notes": ["Perturbation theory here doesn't take r²SCAN with spin, so the electronic permittivity is PBEsol+U's, on the same structure. HSE06 gave no electronic permittivity. In HSE06 this magnet came out with no gap, or almost none. Its states weren't searched in that functional, so that needn't be the lowest. So PBEsol stood in for HSE06, with a U of 3.32 eV on Co. In our tests PBEsol+U's value was 8 to 34% above HSE06's in seven magnets, and 81% in one with a narrow gap, so it doesn't compare well with another crystal's in HSE06.", "The static permittivity is too unsure to count as a result. A vibration at Γ is imaginary, at 741i cm⁻¹, so in r²SCAN+U the crystal would distort, unless zero-point motion or heat holds it. The ions' response holds only at a minimum. Moving the atoms along the vibration at 741i cm⁻¹ would lower the space group to P1. From the electrons and the real vibrations alone, the static permittivity would be 36.6 along b, and from 18.3 to 29.9 in the plane of a and c, with a mean of 28.2. That leaves out a polar vibration that came out imaginary or at zero, so a real crystal's value may be far higher for a field along that vibration's dipole.", "The lowest optical vibration's kinetic energy is 100% O, and the highest one's 100% O.", "By site, the lowest vibration's kinetic energy is 50% O6 and 50% O5.", "With so narrow a gap the electronic permittivity can be far off.", "A comparison in PBEsol, with a U of 3.32 eV on Co, on the crystal relaxed again, gave no result. One of its runs stopped before its end. That relaxation, and any run in PBEsol with phonons or Berry phases, count in this record's times, but not in its values.", "The remaining notes are on the crystal's structure and ground state.", "The crystal's relaxation began in space group Amm2 with 14 atoms in the primitive cell, and didn't keep that symmetry."]}, "run_times": {"this_property": ["r²SCAN+U finite-difference Γ-point phonons with their ground state (28 atoms, 64 k-points, spin-polarised): 2.0 h on 16 vCPUs (Intel Xeon).", "r²SCAN+U single point with Berry-phase polarisation, 53 runs (28 atoms, 147 k-points, spin-polarised): 43 s to 6.2 min each on 16 vCPUs, summing to 2.3 h.", "HSE06 single point (28 atoms, 24 k-points, spin-polarised): 59 min on 16 vCPUs (Intel Xeon).", "PBEsol+U single point, 6 runs (28 atoms, 32 k-points, spin-polarised): 47 to 77 s each on 4 vCPUs (AMD EPYC), summing to 6.3 min.", "PBEsol+U single point, 2 runs (28 atoms, spin-polarised): 28 s (100 k-points) and 34 s (128 k-points) on 16 vCPUs (AMD EPYC).", "PBEsol+U search for the lowest filling of the orbitals (28 atoms, 8 k-points, spin-polarised, light settings): 6.5 min on 4 vCPUs (AMD EPYC).", "PBEsol+U single point with band energies, 5 runs (28 atoms, 100 k-points, spin-polarised): from 35 s (bands at 10 k-points) to 74 s (bands at 125 k-points) on 16 vCPUs, summing to 4.1 min.", "PBEsol+U DFPT permittivity and Born charges with their ground state (28 atoms, 100 k-points, 864-point k-mesh for the field's response in a reduced basis, spin-polarised): 22 min on 32 vCPUs (Intel Xeon).", "PBEsol+U relaxation, 2 runs (28 atoms, spin-polarised): 33 s (100 k-points, 2 steps) and 76 s (60 k-points, 9 steps) on 16 vCPUs (AMD EPYC).", "PBEsol+U DFPT Γ-point phonons, permittivity and Born charges with their ground state, unfinished (28 atoms, 100 k-points, spin-polarised): 2.5 h on 16 vCPUs (AMD EPYC).", "Together these used 137 vCPU-hours."]}}